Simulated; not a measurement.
{"formula": "YCu3P2", "space_group": "C2/m", "property": "band gap", "method": {"name": "HSE06, without phonons or spin–orbit coupling", "program": "dft", "known_error": "In our tests HSE06 closed several narrow gaps, of up to 0.3 eV, and an optical one of 0.75 eV. A zero can also be false where the real crystal has a lower symmetry."}, "values": {"band_gap_eV": 0.0}, "structure": {"cell": {"a": 14.921, "b": 3.936, "c": 7.393, "beta": 120.34}, "sites": [["Y", "4i", 0.1397, 0, 0.0234], ["Cu", "4i", 0.0756, 0, 0.3842], ["Cu", "4i", 0.3113, 0, 0.5856], ["Cu", "4i", 0.3964, 0, 0.3599], ["P", "4i", 0.2095, 0, 0.7284], ["P", "4i", 0.4941, 0, 0.7774]], "relaxed_in": "r²SCAN", "starting_structure": "a calculated one from the Alexandria database"}, "ground_state": {"method": "r²SCAN", "program": "dft", "energy_above_hull_meV_per_atom": 59, "band_gap_eV": 0.0, "magnetic_order": "none"}, "run_times": {"this_property": ["HSE06 single point with band energies (12 atoms, 108 k-points, bands at 7 k-points): 52 s on 16 vCPUs (Intel Xeon)."]}}